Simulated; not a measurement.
{"series": "Core levels after adsorption of single atoms on α-cristobalite SiO₂(101) with 4.9 single silanols per nm²", "what_changes": "the element", "about": "These values are gathered from the members' own records, and the series may have further members that aren't given here. A pair of members is compared in the methods that have both. The methods disagree on it if two put it in opposite orders, each by more than any stated margin, and it's otherwise too close to tell if one is within that margin. Signs are counted likewise. A percentage is null where the mean size is within the margin. Agreement between methods doesn't show that they're right.", "quantities": [{"quantity": "shift from the substrate's own line, of a surface atom that the species has changed, in eV", "methods_and_checks": ["Plane-wave PAW DFT in VASP 6.6.1, as the difference of total energies with and without a core hole, corrected on a surface for the hole's periodic images. Each functional takes the same structure, which r²SCAN+rVV10 in our DFT code relaxed, mostly from a learned potential's proposal. Each element's binding energies are tied to one measured line, so the functionals' agreement on their size shows little, and it's their changes between members that test them. The runs have a frozen core, and on our test molecules r²SCAN's 2p shifts of Al, Si, P and S were on average 6 to 7% larger than all-electron PySCF's, by up to 0.6 eV, and some metals' were off by as large a share or more. A small shift whose initial- and final-state parts nearly cancel can be off by a larger one. A member with unlike atoms of an element gives the sort that its note names. Unless the quantity names an element, that atom can be of another element from one member to the next, as the one that binds comes first. Outside metals each face has its own zero, its vacuum level, so a change of binding energy between faces includes that of their potentials, and spectra wouldn't show it as it stands. Members can differ in their site and coverage, and their own records have the known errors."], "members": [{"member": "O", "note": "1s of surface O bonded to Si, and to O of the species; its own record has a doubt; its sort is unchecked against measurements. Its energy was slow to settle, probably as electrons drifted into a level that the hole pulls down, so every functional's value may include some or all of that transfer.", "HSE06": 1.16, "PBEsol": 1.07}, {"member": "F", "note": "2p3/2 of surface Si bonded to 3 O, and to F of the species; its sort is unchecked against measurements", "r²SCAN": 0.48, "HSE06": 0.48, "PBEsol": 0.47}, {"member": "S", "note": "2p3/2 of surface Si bonded to 3 O, and to S of the species; its sort is unchecked against measurements", "r²SCAN": -0.46, "HSE06": -0.42, "PBEsol": -0.43}]}]}